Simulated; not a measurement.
{"material": "amorphous Nb₆₀Ti₁₉Hf₁₃Zr₈ oxide", "family": "optical oxide films and glasses", "design": {"base": "Nb", "second": "Hf", "second_percent": 13, "third": "Ti", "third_percent": 19, "fourth": "Zr", "fourth_percent": 8}, "nominal_atomic_percent": {"Hf": 3.94, "Nb": 18.18, "O": 69.7, "Ti": 5.76, "Zr": 2.42}, "method": "One cell of this glass, which learned potentials quenched from the melt and DFT then relaxed. One cell's values scatter about the glass's. Springs kept the hot anions from pairing. So fast a quench leaves more disorder than a real glass has, and the composition may really crystallise or unmix. VASP then calculated the cells in r²SCAN+rVV10 at one k-point, without spin. A learned potential proposes how the ions follow a strain or a field, and directions in which it slides are pinned. That can leave one cell's modulus a fifth too high. The moduli are Voigt's averages, an upper bound. Neighbours are counted within 1.32 times the cation's usual distance to its three nearest anions, and their means are over the cations. The mean bond length averages each kind of bond's median. The formation energy is from the elements' crystals and molecules, with no correction. The electrons' responses are plain r²SCAN's. The spectrum is of independent electrons on a finer mesh, with the empty bands raised by HSE06's shift. Tauc's line is fitted where α is 30,000 to 200,000 per cm, and no gap is given where it ends well below the cells' lowest transitions. The index is at 633 nm, from ε∞ in a finite field, with that spectrum's dispersion.", "check_against_measurements": {"summary": "Against measurements on dense films and bulk glasses of oxides and oxynitrides, this method's mean error, and its root-mean-square error in a change, were: density 1% low and 5% (45 cases); Young's modulus 18% low and 21% (29 cases); index 1% high and 3% (34 cases); dielectric constant κ 3% low and 37% (76 cases); Tauc gap 13% low and 23% (31 cases, and 1 with no value). Over amorphous materials of all sorts, they were 1% high and 2% for 50 bond lengths, and 1% high and 13% for 53 coordination numbers. No formation energy or thermal conductivity was compared.", "properties": {"density": {"bar": "met", "least_change_taken_as_resolved": "12%"}, "Young's modulus": {"bar": "missed, with an error in a change of 21% (23% among films), against a bar of 11% and 64% for predicting no change", "least_change_taken_as_resolved": "26%"}, "refractive index": {"bar": "missed, with an error in a change of 4.1% among films, against a bar of 3.5% and 19% for predicting no change", "least_change_taken_as_resolved": "7%"}, "dielectric constant κ": {"bar": "missed, with an error in a change of 37% (45% among films), against a bar of 15% and 90% for predicting no change", "least_change_taken_as_resolved": "57%"}, "Tauc gap": {"bar": "missed, with an error in a change of 23%, against a bar of 9% and 39% for predicting no change", "least_change_taken_as_resolved": "26%"}, "mean bond length": {"bar": "missed, with an error in a change of 2.7% among films, against a bar of 2% and 22% for predicting no change", "least_change_taken_as_resolved": "4%"}, "mean coordination number": {"bar": "missed, with an error in a change of 13% (15% among films), against a bar of 10% and 69% for predicting no change", "least_change_taken_as_resolved": "17%"}}}, "atoms_in_the_cell": {"Hf": 4, "Nb": 18, "O": 69, "Ti": 6, "Zr": 2}, "density_g_per_cm3": 5.189, "youngs_modulus_gpa": 119.09, "mean_coordination": 6.067, "mean_bond_length_angstrom": 2.003, "formation_energy_ev_per_atom": -3.078, "bulk_modulus_gpa": 103.874, "shear_modulus_gpa": 45.492, "failures": [], "structure_from_the_learned_potential": {"cubic_cell_side_angstrom": 10.828, "positions_angstrom": {"Hf": [[3.711, 10.761, 3.453], [0.139, 7.688, 6.316], [9.498, 9.315, 8.452], [0.533, 8.905, 3.047]], "Nb": [[2.163, 1.668, 8.783], [5.671, 2.919, 9.529], [5.941, 8.799, 9.976], [3.281, 7.351, 4.854], [1.156, 5.691, 2.269], [10.742, 6.934, 10.295], [8.993, 1.438, 5.816], [10.642, 3.1, 0.41], [9.059, 1.744, 8.987], [8.142, 8.866, 5.077], [5.505, 2.536, 5.921], [4.754, 9.859, 6.758], [2.668, 4.742, 6.47], [3.527, 3.436, 3.661], [6.276, 5.786, 3.924], [5.767, 8.534, 2.21], [6.054, 1.629, 2.14], [8.768, 4.346, 3.339]], "O": [[9.852, 0.062, 9.645], [4.093, 5.622, 7.27], [9.996, 3.167, 2.172], [3.55, 3.142, 5.822], [2.481, 1.728, 3.761], [6.359, 9.347, 6.037], [6.892, 4.486, 9.424], [1.697, 3.111, 10.542], [7.177, 1.773, 9.048], [9.01, 6.27, 9.819], [7.191, 8.64, 0.931], [4.911, 1.729, 3.98], [9.07, 2.91, 7.248], [7.113, 0.446, 1.133], [5.663, 10.375, 3.007], [8.857, 0.365, 7.432], [7.257, 2.106, 5.473], [9.226, 1.793, 0.153], [2.259, 0.668, 7.293], [4.429, 3.467, 2.168], [0.208, 9.675, 6.914], [7.238, 5.984, 7.508], [0.271, 2.023, 8.474], [3.962, 8.633, 3.602], [1.753, 6.474, 6.186], [5.662, 7.128, 9.383], [1.766, 7.107, 3.354], [4.723, 8.95, 0.657], [7.416, 5.12, 2.359], [0.133, 1.318, 5.72], [1.543, 8.736, 5.08], [0.708, 10.761, 3.954], [7.191, 7.96, 3.741], [5.725, 3.616, 7.419], [3.896, 0.941, 1.542], [9.625, 3.686, 9.544], [0.011, 7.737, 8.397], [8.569, 10.637, 4.764], [3.366, 10.55, 5.408], [7.617, 9.446, 9.365], [10.086, 5.38, 7.41], [5.13, 6.807, 5.03], [9.834, 9.809, 2.103], [0.468, 7.421, 1.304], [2.622, 5.407, 1.1], [5.386, 6.722, 2.387], [0.004, 5.06, 0.6], [10.224, 5.512, 3.201], [0.794, 1.507, 1.511], [7.916, 5.285, 4.806], [4.911, 9.748, 8.662], [9.928, 8.153, 4.507], [2.052, 0.26, 10.009], [2.163, 9.904, 2.09], [3.147, 5.291, 4.523], [5.471, 4.174, 4.449], [5.883, 2.586, 0.438], [4.023, 2.058, 9.089], [4.366, 4.607, 9.699], [7.366, 2.591, 2.839], [8.801, 8.23, 6.75], [1.581, 3.88, 3.016], [1.953, 3.926, 8.14], [3.721, 8.291, 6.502], [1.618, 6.226, 9.659], [9.52, 2.823, 4.49], [5.176, 0.954, 6.781], [9.852, 8.634, 10.433], [0.889, 3.892, 5.836]], "Ti": [[8.543, 5.143, 8.534], [5.687, 5.552, 8.294], [0.048, 3.715, 7.364], [1.355, 10.607, 5.788], [2.608, 4.788, 10.196], [2.26, 0.504, 0.975]], "Zr": [[8.768, 10.241, 0.572], [0.478, 2.065, 3.563]]}}, "structure_relaxed_by_dft": {"cubic_cell_side_angstrom": 10.821, "positions_angstrom": {"Hf": [[3.748, 0.014, 3.51], [0.14, 7.732, 6.254], [9.422, 9.232, 8.402], [0.556, 9.013, 3.084]], "Nb": [[2.161, 1.703, 8.832], [5.693, 2.9, 9.585], [5.918, 8.784, 9.968], [3.288, 7.394, 4.829], [1.099, 5.778, 2.266], [10.753, 6.865, 10.209], [8.865, 1.412, 5.832], [10.648, 3.08, 0.46], [9.067, 1.654, 9.052], [8.1, 8.855, 5.055], [5.442, 2.545, 5.944], [4.744, 9.838, 6.779], [2.645, 4.777, 6.446], [3.563, 3.512, 3.618], [6.259, 5.81, 3.912], [5.733, 8.547, 2.195], [6.137, 1.56, 2.145], [8.711, 4.33, 3.323]], "O": [[9.886, 10.772, 9.59], [4.104, 5.568, 7.261], [10.001, 3.187, 2.228], [3.59, 3.181, 5.805], [2.51, 1.777, 3.789], [6.355, 9.3, 6.046], [6.897, 4.443, 9.439], [1.708, 3.158, 10.489], [7.169, 1.705, 9.182], [9.122, 6.089, 9.633], [7.152, 8.592, 0.901], [4.951, 1.783, 3.937], [8.967, 2.863, 7.351], [7.148, 0.384, 1.125], [5.697, 10.376, 3.038], [8.76, 0.327, 7.435], [7.23, 2.188, 5.467], [9.377, 1.591, 0.242], [2.216, 0.676, 7.343], [4.339, 3.726, 2.096], [0.135, 9.703, 6.895], [7.286, 5.803, 7.448], [0.222, 2.013, 8.51], [3.959, 8.683, 3.595], [1.728, 6.485, 6.158], [5.703, 7.117, 9.321], [1.719, 7.184, 3.377], [4.687, 8.972, 0.656], [7.354, 5.1, 2.345], [0.076, 1.497, 5.923], [1.548, 8.81, 5.103], [0.59, 0.064, 4.081], [7.19, 7.953, 3.702], [5.707, 3.555, 7.472], [3.953, 1.003, 1.591], [9.475, 3.552, 9.737], [0.004, 7.684, 8.317], [8.51, 10.649, 4.745], [3.354, 10.573, 5.447], [7.562, 9.449, 9.329], [10.18, 5.049, 7.312], [5.139, 6.855, 5.025], [9.882, 9.803, 2.066], [0.508, 7.441, 1.222], [2.646, 5.568, 1.126], [5.339, 6.744, 2.397], [0.031, 5.056, 0.574], [10.184, 5.535, 3.154], [0.898, 1.645, 1.612], [7.919, 5.339, 4.775], [4.856, 9.738, 8.669], [9.923, 8.227, 4.471], [1.996, 0.326, 10.096], [2.172, 10.025, 2.221], [3.173, 5.36, 4.504], [5.487, 4.193, 4.457], [5.846, 2.575, 0.526], [4.018, 2.06, 9.126], [4.388, 4.604, 9.709], [7.434, 2.579, 2.832], [8.783, 8.144, 6.693], [1.635, 3.979, 2.943], [1.9, 3.73, 7.899], [3.69, 8.287, 6.508], [1.648, 6.16, 9.569], [9.461, 2.893, 4.589], [5.19, 0.922, 6.763], [9.732, 8.504, 10.363], [1.022, 3.79, 5.491]], "Ti": [[8.622, 4.894, 8.396], [5.726, 5.505, 8.291], [0.099, 3.38, 7.018], [1.323, 10.654, 5.837], [2.661, 4.841, 10.309], [2.286, 0.607, 1.051]], "Zr": [[8.804, 10.169, 0.535], [0.532, 2.283, 3.735]]}}, "run_times": ["melt and quench on the learned potential PET-MAD-S 1.6, 6 runs (99 atoms): 8,394 to 10,618 s each on 4 vCPUs (AMD EPYC).", "r²SCAN+rVV10 relaxation in VASP, 6 runs (99 atoms): 456 to 1,196 s each on 16 vCPUs (AMD EPYC, Intel Xeon).", "r²SCAN response to a field in VASP, 4 runs (99 atoms): 1,679 to 3,039 s each on 16 vCPUs (AMD EPYC, Intel Xeon).", "r²SCAN+rVV10 force constants in VASP, 4 runs (99 atoms): 664 to 1,427 s each on 16 vCPUs (AMD EPYC, Intel Xeon).", "r²SCAN+rVV10 elastic constants in VASP, 5 runs (99 atoms): 1,043 to 1,799 s each on 16 vCPUs (AMD EPYC, Intel Xeon).", "HSE06 levels in VASP, 4 runs (99 atoms): 218 to 399 s each on 16 vCPUs (AMD EPYC, Intel Xeon).", "r²SCAN optical spectrum in VASP, 4 runs (99 atoms): 637 to 781 s each on 16 vCPUs (AMD EPYC, Intel Xeon).", "r²SCAN+rVV10 elastic constants in VASP, with no result: 981 s on 16 vCPUs (Intel Xeon)."]}